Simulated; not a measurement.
{"material": "TiPdGe", "space_group": "Pnma (62)", "method": "Plane-wave PAW DFT in our DFT code, on a perfect, fully ordered crystal, which may really be disordered, or stable only at another pressure or temperature. The main method, r²SCAN, relaxed it at 0 K within its space group, and searched its primitive cell for a lower electronic or magnetic state. Its Fermi surface is in r²SCAN, PBEsol, LAK (the meta-GGA of Lebeda, Aschebrock and Kümmel), HSE06 and r²SCAN with spin–orbit coupling, all from that structure and any moments, with no further search. Spin–orbit coupling is left out unless it's named. The interpolated bands were cut into sheets at a row of energies, for a thermal mean at 295 K, and Chambers's formula was summed over the electrons' semiclassical orbits on them, without magnetic breakdown. Except in any section on phonons, the scattering isn't calculated. Every state is assumed to have either the same mean free path λ or the same relaxation time, whose size then cancels from the weak-field Hall coefficient.", "definitions": "The Hall tensor R is that of E = (R B) × J, and is negative for electrons. Its mean is a third of its trace. The Hall density is 1/|eR|, from that mean, and counts the carriers only for a single round pocket. ρλ is the resistivity times an equal path, and its mean is that of the mean conductivity. The Hall mobility is the size of the mean R over the mean resistivity, so in an anisotropic metal it mixes directions. It's left out where the anisotropy is extreme, or puts it above the mobility for every choice of axes. The ballistic conductance is per area of the named plane. x lies along a, y in the plane of a and b, and z at right angles to both.", "tests": "Our tests, as shares of a Hall tensor's largest component (or of 0.5e-10 m³/C, if that is more), for assumed scattering: in the main method, finer meshes and sheets moved about 4,000 metals' tensors at 0 K by a median 0.3%, about one in 100 by over 10%, and the worst by 56%. Our own sum over the triangles stands in for the orbits where the usual sheets failed, where ρλ differs over tenfold between directions, or where the tensors at 0 and 295 K lie very far apart. In PBEsol, VASP with BoltzTraP2 repeated 131 cells of up to 8 atoms within a median 2.5% for equal paths and 5% for equal times, though a tenth were over about 20% off, and the worst 73%. The finer settings moved the mean transverse magnetoresistance at 100 T nm by a median 0.3% of itself and up to 20%, where it's over 0.001%. HSE06's k-mesh is twice as coarse as the others', and neither it nor the phonons' meshes were tested.", "lab_check": "Our Hall coefficients missed their lab check, which was fixed beforehand for equal paths. In 15 nonmagnetic compounds at room temperature, two of them silicides and none an aluminide, the main method's differed from the measured ones by a median 59%, with one sign wrong, and 5 of 14 elements' signs were wrong too. For equal times the compounds' differed by 57%, with no sign wrong. With the phonons' own scattering they differed by 39%, with no sign wrong, in the 14 that gave a value. Most of the measurements are of films or were read off figures, and three doubtful ones were left out. Other studies of three of our worst misses, which we looked for only afterwards, differ from those used by up to tenfold and lie nearer to ours, so these figures may overstate our errors up to twofold.", "series": ["Crystals in Pnma with 4 Ge, 4 Ti and 4 X in the primitive cell: Hall coefficients"], "doubts": ["Some of these results are doubtful; see the notes after them."], "with_the_phonons'_scattering": "Its phonons weren't calculated, so its stability is unchecked too.", "Hall_coefficient_at_295_K_for_assumed_scattering_1e-10_m3_C": {"r²SCAN": {"equal_mean_free_paths": {"field along a": -22.3, "field along b": 103.0, "field along c": 51.6, "mean": 44.1}, "equal_relaxation_times": {"field along a": -25.4, "field along b": 68.2, "field along c": 33.8, "mean": 25.5}}, "PBEsol": {"equal_mean_free_paths": {"field along a": -15.5, "field along b": 84.8, "field along c": 34.7, "mean": 34.7}, "equal_relaxation_times": {"field along a": -32.9, "field along b": 53.6, "field along c": -0.002, "mean": 6.9}}, "LAK": {"equal_mean_free_paths": {"field along a": -5.24, "field along b": 107.0, "field along c": 43.3, "mean": 48.2}, "equal_relaxation_times": {"field along a": -4.23, "field along b": 68.4, "field along c": 18.7, "mean": 27.6}}, "HSE06": {"equal_mean_free_paths": {"field along a": 59.2, "field along b": 128.0, "field along c": 56.1, "mean": 81.1}, "equal_relaxation_times": {"field along a": 125.0, "field along b": 89.8, "field along c": 74.8, "mean": 96.6}}, "r²SCAN with spin–orbit coupling": {"equal_mean_free_paths": {"field along a": -27.4, "field along b": 107.0, "field along c": 51.5, "mean": 43.8}, "equal_relaxation_times": {"field along a": -24.1, "field along b": 73.5, "field along c": 39.2, "mean": 29.6}}}, "its_mean_for_equal_paths": {"sign": "All 5 methods with a value have it positive, though they share that assumption.", "range_across_methods_1e-10_m3_C": 46.4, "as_percent_of_their_mean_size": 92.0}, "from_that_mean": {"r²SCAN": {"sign": "as of holes", "Hall_density_1e22_per_cm3": 0.142, "Hall_density_per_atom": 0.0219, "Hall_mobility_for_each_nm_of_path_cm2_V_s": 2.78}, "PBEsol": {"sign": "as of holes", "Hall_density_1e22_per_cm3": 0.18, "Hall_density_per_atom": 0.0279, "Hall_mobility_for_each_nm_of_path_cm2_V_s": 2.76}, "LAK": {"sign": "as of holes", "Hall_density_1e22_per_cm3": 0.129, "Hall_density_per_atom": 0.02, "Hall_mobility_for_each_nm_of_path_cm2_V_s": 2.95}, "HSE06": {"sign": "as of holes", "Hall_density_1e22_per_cm3": 0.0769, "Hall_density_per_atom": 0.0119, "Hall_mobility_for_each_nm_of_path_cm2_V_s": 3.4}, "r²SCAN with spin–orbit coupling": {"sign": "as of holes", "Hall_density_1e22_per_cm3": 0.142, "Hall_density_per_atom": 0.022, "Hall_mobility_for_each_nm_of_path_cm2_V_s": 2.66}}, "by_band_in_r²SCAN_for_equal_paths": {"about": "The bands near the Fermi level, upwards in energy, but for those with next to no part. Two that a screw axis sticks together on a face of the zone count as one.", "bands": [{"percent_of_the_conductivity": 51.9, "part_of_the_mean_Hall_coefficient_1e-10_m3_C": 159.0}, {"percent_of_the_conductivity": 48.1, "part_of_the_mean_Hall_coefficient_1e-10_m3_C": -115.0}]}, "magnetoresistance": {"about": "The rise of the resistivity in a field, in % and to no finer than 0.001, for equal paths. It depends only on the field times the path. A mean is over fields and currents along x, y and z. These values have no lab check.", "transverse_mean": {"r²SCAN": {"100 T nm": 5.8, "1000 T nm": 200.0}, "PBEsol": {"100 T nm": 4.8, "1000 T nm": 160.0}, "LAK": {"100 T nm": 6.0, "1000 T nm": 210.0}, "HSE06": {"100 T nm": 8.3, "1000 T nm": 310.0}, "r²SCAN with spin–orbit coupling": {"100 T nm": 6.2, "1000 T nm": 210.0}}, "longitudinal_mean": {"r²SCAN": {"100 T nm": 0.93, "1000 T nm": 17.0}, "PBEsol": {"100 T nm": 0.91, "1000 T nm": 17.0}, "LAK": {"100 T nm": 0.95, "1000 T nm": 17.0}, "HSE06": {"100 T nm": 1.3, "1000 T nm": 18.0}, "r²SCAN with spin–orbit coupling": {"100 T nm": 0.84, "1000 T nm": 12.0}}, "in_r²SCAN_at_100_T_nm": {"field along x": {"current along x": 1.2, "current along y": 7.1, "current along z": 11.0}, "field along y": {"current along x": 2.7, "current along y": 0.58, "current along z": 2.6}, "field along z": {"current along x": 6.7, "current along y": 5.0, "current along z": 0.97}}}, "Fermi_surface": {"r²SCAN": {"rho_lambda_1e-16_ohm_m2": {"along a": 194.0, "along b": 127.0, "along c": 170.0, "mean": 159.0}, "mean_speed_1e5_m_s": 2.19, "ballistic_conductance_1e15_S_m2": {"(001)": 0.0457, "(100)": 0.0412, "(010)": 0.0534, "(110)": 0.0517, "(101)": 0.0428, "(011)": 0.0519, "(111)": 0.0507}}, "PBEsol": {"rho_lambda_1e-16_ohm_m2": {"along a": 142.0, "along b": 106.0, "along c": 135.0, "mean": 126.0}, "mean_speed_1e5_m_s": 2.12, "ballistic_conductance_1e15_S_m2": {"(001)": 0.0574, "(100)": 0.0545, "(010)": 0.0646, "(110)": 0.0642, "(101)": 0.0548, "(011)": 0.0636, "(111)": 0.0633}}, "LAK": {"rho_lambda_1e-16_ohm_m2": {"along a": 201.0, "along b": 129.0, "along c": 177.0, "mean": 163.0}, "mean_speed_1e5_m_s": 2.27, "ballistic_conductance_1e15_S_m2": {"(001)": 0.0442, "(100)": 0.0398, "(010)": 0.0524, "(110)": 0.0505, "(101)": 0.0413, "(011)": 0.0509, "(111)": 0.0495}}, "HSE06": {"rho_lambda_1e-16_ohm_m2": {"along a": 363.0, "along b": 168.0, "along c": 259.0, "mean": 239.0}, "mean_speed_1e5_m_s": 2.85, "ballistic_conductance_1e15_S_m2": {"(001)": 0.0301, "(100)": 0.024, "(010)": 0.0387, "(110)": 0.0358, "(101)": 0.0264, "(011)": 0.0373, "(111)": 0.035}}, "r²SCAN with spin–orbit coupling": {"rho_lambda_1e-16_ohm_m2": {"along a": 195.0, "along b": 132.0, "along c": 181.0, "mean": 164.0}, "mean_speed_1e5_m_s": 2.13, "ballistic_conductance_1e15_S_m2": {"(001)": 0.0435, "(100)": 0.0406, "(010)": 0.0516, "(110)": 0.0501, "(101)": 0.0413, "(011)": 0.0501, "(111)": 0.049}}}, "at_0_K": {"Hall_coefficient_1e-10_m3_C": {"r²SCAN": {"equal_mean_free_paths": {"field along a": -60.5, "field along b": 72.8, "field along c": 31.1, "mean": 14.5}, "equal_relaxation_times": {"field along a": 113.0, "field along b": 81.8, "field along c": 102.0, "mean": 98.7}}, "PBEsol": {"equal_mean_free_paths": {"field along a": 0.673, "field along b": 86.9, "field along c": 39.9, "mean": 42.5}, "equal_relaxation_times": {"field along a": 30.4, "field along b": 72.6, "field along c": 14.1, "mean": 39.1}}, "LAK": {"equal_mean_free_paths": {"field along a": -27.3, "field along b": 81.1, "field along c": 19.8, "mean": 24.5}, "equal_relaxation_times": {"field along a": 123.0, "field along b": 83.0, "field along c": 76.3, "mean": 94.2}}, "HSE06": {"equal_mean_free_paths": {"field along a": 99.8, "field along b": -19.2, "field along c": 77.6, "mean": 52.7}, "equal_relaxation_times": {"field along a": 300.0, "field along b": 88.5, "field along c": 235.0, "mean": 208.0}}, "r²SCAN with spin–orbit coupling": {"equal_mean_free_paths": {"field along a": -82.9, "field along b": 69.0, "field along c": 27.5, "mean": 4.55}, "equal_relaxation_times": {"field along a": 116.0, "field along b": 92.3, "field along c": 120.0, "mean": 109.0}}}, "largest_change_of_a_component_with_finer_meshes_and_sheets_in_r²SCAN": {"equal_mean_free_paths": {"1e-10_m3_C": 0.19, "percent_of_the_largest_component": 0.3}, "equal_relaxation_times": {"1e-10_m3_C": 0.36, "percent_of_the_largest_component": 0.3}}}, "copper_calculated_likewise": {"Hall_coefficient_at_295_K_1e-10_m3_C": {"with_the_phonons'_scattering": {"r²SCAN": -0.399, "PBEsol": -0.389, "RPBE": -0.477}, "equal_mean_free_paths": {"r²SCAN": -0.357, "PBEsol": -0.358, "LAK": -0.35, "HSE06": -0.375}, "equal_relaxation_times": {"r²SCAN": -0.452, "PBEsol": -0.453, "LAK": -0.444, "HSE06": -0.472}}, "transverse_magnetoresistance_at_100_T_nm_percent": {"r²SCAN": 0.027, "PBEsol": 0.027, "LAK": 0.027, "HSE06": 0.028}}, "structure_in_r²SCAN": {"conventional_cell": {"lengths_A": [6.3932, 3.8447, 7.5503], "angles_deg": [90.0, 90.0, 90.0]}, "primitive_vectors_A": [[6.3932, 0.0, 0.0], [0.0, 3.8447, 0.0], [0.0, 0.0, 7.5503]], "fractional_sites": [["Ti", 0.0346, 0.25, 0.1832], ["Ti", 0.4654, 0.75, 0.6832], ["Ti", 0.9654, 0.75, 0.8168], ["Ti", 0.5346, 0.25, 0.3168], ["Pd", 0.1432, 0.25, 0.5616], ["Pd", 0.3568, 0.75, 0.0616], ["Pd", 0.8568, 0.75, 0.4384], ["Pd", 0.6432, 0.25, 0.9384], ["Ge", 0.243, 0.25, 0.876], ["Ge", 0.257, 0.75, 0.376], ["Ge", 0.757, 0.75, 0.124], ["Ge", 0.743, 0.25, 0.624]]}, "notes_on_the_results": {"doubts": ["In r²SCAN, LAK, HSE06 and r²SCAN with spin–orbit coupling its Fermi surface is small, so a slight shift of its bands or slight doping could change these values greatly.", "In HSE06 the program found a gap on its coarse mesh, and warned that it may be false.", "In r²SCAN its bands' parts of the mean Hall coefficient for equal paths nearly cancel, so unequal scattering could change even its sign."]}, "run_times": ["r²SCAN relaxation of the crystal, with a search for lower electronic states, in our DFT code (12 atoms): 113 s on 32 vCPUs (AMD EPYC).", "r²SCAN Fermi sheets at 295 K, with their orbits in a magnetic field, in our DFT code (12 atoms): 181 s on 16 vCPUs (Intel Xeon).", "r²SCAN Fermi sheets at 0 K, with their orbits in a magnetic field, in our DFT code, 2 runs (12 atoms): 42 to 104 s each on 16 vCPUs (AMD EPYC 9755, Intel Xeon).", "PBEsol Fermi sheets at 295 K, with their orbits in a magnetic field, in our DFT code (12 atoms): 100 s on 16 vCPUs (AMD EPYC).", "PBEsol Fermi sheets at 0 K, with their orbits in a magnetic field, in our DFT code (12 atoms): 20 s on 16 vCPUs (AMD EPYC).", "LAK Fermi sheets at 295 K, with their orbits in a magnetic field, in our DFT code (12 atoms): 106 s on 16 vCPUs (AMD EPYC).", "LAK Fermi sheets at 0 K, with their orbits in a magnetic field, in our DFT code (12 atoms): 43 s on 16 vCPUs (Intel Xeon).", "HSE06 Fermi sheets at 295 K, with their orbits in a magnetic field, in our DFT code (12 atoms): 400 s on 16 vCPUs (Intel Xeon).", "HSE06 Fermi sheets at 0 K, with their orbits in a magnetic field, in our DFT code (12 atoms): 210 s on 16 vCPUs (AMD EPYC 9755).", "r²SCAN with spin–orbit coupling Fermi sheets at 295 K, with their orbits in a magnetic field, in our DFT code (12 atoms): 809 s on 16 vCPUs (Intel Xeon).", "r²SCAN with spin–orbit coupling Fermi sheets at 0 K, with their orbits in a magnetic field, in our DFT code (12 atoms): 269 s on 16 vCPUs (Intel Xeon)."]}